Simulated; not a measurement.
{"formula": "CuSbTe2", "space_group": "Pnma", "property": "band gap under pressure", "method": {"name": "r²SCAN+rVV10, from cells of slightly less and more volume with the shape and atoms relaxed, at 0 K", "program": "dft", "known_error": "In our tests of r²SCAN on nine mostly stiff crystals without moments, the gap's dE/d ln V was on average 1.0 eV from the measured one and its dE/dP 7 meV per GPa, though a soft crystal's error per GPa can be many times that."}, "notes": ["Its molecules, chains or layers are only weakly bound to one another, so the modulus, and any slope per GPa, is rough.", "The slopes leave out spin–orbit coupling, which can change them.", "The remaining notes are on the crystal's structure and ground state.", "r²SCAN+rVV10 puts Cu's and Ag's filled d levels too high, so such a compound's gap is typically 0.6 to 1.1 eV too narrow, and can close."], "caution": "The crystal's structure or ground state is in some doubt; see the notes after the results.", "values": {"gap_slope_with_pressure_meV_per_GPa": -40.2, "gap_slope_with_log_volume_eV": 1.65, "least_direct_gap_slope_with_log_volume_eV": -1.36, "hydrostatic_bulk_modulus_GPa": 41.0}, "structure": {"cell": {"a": 6.811, "b": 4.259, "c": 15.766}, "sites": [["Cu", "4c", 0.2373, 0.25, 0.1723], ["Sb", "4c", 0.2788, 0.25, 0.9442], ["Te", "4c", 0.1106, 0.25, 0.3253], ["Te", "4c", 0.3765, 0.25, 0.5979]], "relaxed_in": "r²SCAN+rVV10", "starting_structure": "a calculated one from the Alexandria database"}, "ground_state": {"method": "r²SCAN+rVV10", "program": "dft", "energy_above_hull_meV_per_atom": 22, "band_gap_eV": 0.42, "band_gap_with_spin_orbit_eV": 0.33, "magnetic_order": "none"}, "notes_on_the_results": {"notes": ["With 2% less and more volume (steps of 0.02 in ln V), and the shape and atoms relaxed, the pressure changes by +0.88 and −0.77 GPa, which is a bulk modulus of 41.0 GPa. Each 1% of volume changes a by 0.35%, b by 0.26% and c by 0.39%.", "The r²SCAN+rVV10 gap changes by −32 meV when squeezed and by +34 meV when stretched, so dE/d ln V is 1.65 eV and dE/dP is −40.2 meV per GPa.", "The least direct gap changes by +29 meV when squeezed and by −26 meV when stretched, so its dE/d ln V is −1.36 eV and its dE/dP is 33.2 meV per GPa.", "The remaining notes are on the crystal's structure and ground state.", "Learned potentials relaxed some other structures of this formula and put them higher, and DFT didn't calculate them, so one may still be lower."]}, "run_times": {"this_property": ["r²SCAN+rVV10 relaxation in a fixed cell, 6 runs (16 atoms, 84 k-points): from 15 s (3 steps) to 78 s (6 steps) on 16 vCPUs (Intel Xeon), summing to 3.8 min.", "r²SCAN+rVV10 single point with band energies, 3 runs (16 atoms, 48 k-points, bands at 37 k-points): 16 to 18 s each on 16 vCPUs (Intel Xeon), summing to 51 s.", "Together these used 74 vCPU-minutes."]}}